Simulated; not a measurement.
{"formula": "MgWO4", "space_group": "P2/c", "property": "Seebeck coefficient against doping and temperature", "of": {"carriers": "electrons"}, "method": {"name": "Boltzmann equation at a constant relaxation time, on r²SCAN's bands with spin–orbit coupling", "program": "The DFT code and BoltzTraP2 26.3.1", "known_error": "In our only tests with gaps over 1 eV in r²SCAN, on three oxides and TiCoSb, whose gaps reach 2.2 eV, it fell short of all 14 measured coefficients, typically by a third."}, "notes": ["BoltzTraP2 interpolated the bands from 244 k-points that symmetry leaves distinct, and misses further points near the edges by about 1 meV.", "Each mass is that of one parabolic band with as many electrons and the same conductivity or Seebeck coefficient.", "The values without an axis are for grains of all orientations side by side. In so low a symmetry the axes are the conductivity's principal ones, which are found anew at each doping and temperature.", "While one sign of carrier conducts, the coefficient depends on how the relaxation time changes with energy, and not on its length. The second set of values has scattering in proportion to the density of states, which in doped crystals missed measurements by more, nearly always falling short, and sometimes had the wrong sign.", "Doping only moves the Fermi level in the static crystal's bands, which is crude at 10²¹ per cm³. Phonon drag and polarons are left out, and whether the crystal can be so doped or so heated isn't calculated.", "The remaining notes are on the crystal's structure and ground state.", "A crystal with this formula and space group has been made, but this one began from another, predicted structure, and needn't have the same arrangement of atoms.", "In a wide-gap oxide of Ti, V, Nb, Ta, Mo or W, the gap in r²SCAN is typically 0 to 15% below the measured edge of absorption, by our tests."], "caution": "Some of these results are doubtful; see the notes after them.", "structure": {"cell": {"a": 5.428, "b": 5.452, "c": 5.526, "beta": 116.69}, "sites": [["Mg", "2e", 0, 0.1315, 0.25], ["W", "2f", 0.5, 0.6497, 0.25], ["O", "4g", 0.222, 0.1359, 0.6739], ["O", "4g", 0.3104, 0.3854, 0.349]], "relaxed_in": "r²SCAN", "starting_structure": "a calculated one from the Alexandria database"}, "values": {"net_doping_per_cm3": [1e+18, 1e+19, 1e+20, 1e+21], "seebeck_coefficient_microvolt_per_K": {"300 K": [-653, -455, -262, -101], "600 K": [-744, -546, -349, -163], "900 K": [-788, -590, -392, -198]}, "seebeck_coefficient_with_scattering_by_density_of_states_microvolt_per_K": {"300 K": [-592, -395, -204, -59], "600 K": [-686, -487, -291, -112], "900 K": [-739, -541, -344, -155]}, "seebeck_coefficient_by_axis_microvolt_per_K": {"best conducting": {"300 K": [-650, -453, -259, -104], "600 K": [-750, -552, -355, -173], "900 K": [-801, -603, -405, -213]}, "second": {"300 K": [-654, -456, -262, -96], "600 K": [-735, -537, -340, -150], "900 K": [-771, -573, -375, -187]}, "third": {"300 K": [-657, -459, -266, -102], "600 K": [-744, -545, -348, -159], "900 K": [-780, -582, -384, -178]}}, "conductivity_over_relaxation_time_1e18_per_ohm_m_s": {"300 K": [0.012, 0.12, 1.2, 10], "600 K": [0.01, 0.1, 1.0, 9.1], "900 K": [0.0084, 0.083, 0.83, 7.6]}, "conductivity_over_relaxation_time_by_axis_1e18_per_ohm_m_s": {"best conducting": {"300 K": [0.017, 0.17, 1.6, 14], "600 K": [0.014, 0.14, 1.4, 13], "900 K": [0.012, 0.12, 1.2, 11]}, "second": {"300 K": [0.01, 0.1, 1.0, 9.0], "600 K": [0.0084, 0.084, 0.83, 7.4], "900 K": [0.0065, 0.065, 0.65, 5.8]}, "third": {"300 K": [0.0094, 0.094, 0.93, 8.3], "600 K": [0.0079, 0.079, 0.78, 7.2], "900 K": [0.0064, 0.064, 0.63, 5.8]}}, "fermi_level_above_the_conduction_band_bottom_eV": {"300 K": [-0.13, -0.07, -0.01, 0.09], "600 K": [-0.33, -0.21, -0.08, 0.06], "900 K": [-0.54, -0.36, -0.18, 0.01]}, "conductivity_mass_in_electron_masses": {"300 K": [2.3, 2.3, 2.4, 2.7], "600 K": [2.8, 2.8, 2.8, 3.1], "900 K": [3.4, 3.4, 3.4, 3.7]}, "seebeck_mass_in_electron_masses": {"300 K": [3.4, 3.4, 3.5, 3.6], "600 K": [3.5, 3.5, 3.5, 3.5], "900 K": [3.3, 3.3, 3.3, 3.1]}, "highest_power_factor_over_relaxation_time_1e10_W_per_m_K2_s": {"300 K": 11, "600 K": 24, "900 K": 30}, "doping_at_that_power_factor_per_cm3": {"300 K": 5e+20, "600 K": 1e+21, "900 K": 1e+21}, "seebeck_coefficient_at_that_power_factor_microvolt_per_K": {"300 K": -140, "600 K": -166, "900 K": -198}, "gap_of_these_bands_eV": 3.36}, "ground_state": {"method": "r²SCAN", "program": "dft", "energy_above_hull_meV_per_atom": 51, "magnetic_order": "none"}, "notes_on_the_results": {"notes": ["The bands have a gap of 3.36 eV, against a gap of 3.38 eV without spin–orbit coupling.", "Within 0.3 eV of their bottom, the conduction bands have minima at a point near k = (0.19, 0.5, −0.24) (2 valleys). Here k is in the reciprocal axes of the conventional cell. Valleys with a barrier of under 15 meV between them count as one.", "The highest power factor is sought among the dopings of 10¹⁷ to 10²¹ per cm³ that give the coefficient the carriers' own sign, and leave the Fermi level within 0.5 eV of the gap. At 900 K it is still rising at one of those limits.", "The remaining notes are on the crystal's structure and ground state.", "The crystal lies 51 meV per atom above another structure of this formula, a measured one (COD 9013903) in space group P2/c too but 10% smaller in volume."]}, "run_times": {"this_property": ["r²SCAN+SOC single point with band energies, 3 runs (12 atoms, 72 k-points): from 8 s (bands at 5 k-points) to 27 s (bands at 193 k-points) on 16 vCPUs (AMD EPYC), summing to 53 s.", "BoltzTraP2, band interpolation and Boltzmann transport (12 atoms, 12 bands, 244 irreducible k-points): 8 s on 4 vCPUs (Intel Xeon).", "BoltzTraP2, band interpolation and search for valleys (12 atoms, 12 bands, 244 irreducible k-points): 3 s on 4 vCPUs (Intel Xeon).", "Together these used 15 vCPU-minutes."]}}